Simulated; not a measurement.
{"formula": "Ba2PuHfN4", "space_group": "P4mm", "property": "effective masses", "method": {"name": "r²SCAN without spin–orbit coupling or phonons, as the bare bands' conductivity masses, averaged over each edge's carriers at 300 K", "program": "The DFT code and BoltzTraP2 26.3.1"}, "notes": ["A carrier's mass is the harmonic mean over directions.", "The distance to the next band is the least at one k-point, among the states within 0.1 eV of the edge.", "The masses are averaged over magnetic domains.", "A density-of-states mass is that of one band with both spins which would hold as many carriers.", "The moments are held in their order, which a real crystal may have lost at 300 K. Another order, even of nearly the same energy, can halve or double a heavy mass.", "Values are capped at 50 mₑ. A heavier mass is only rough, and the interpolation's noise can make it far too light.", "In reality an actinide's 5f bands are much changed by spin–orbit coupling and by correlation, which are left out, so the figures for any edge that is made of them are only a rough guide.", "Coordinates of k are in the reciprocal axes of the conventional cell.", "The remaining notes are on the crystal's structure and ground state.", "A partly filled 5f shell has several states in r²SCAN, and a calculation can end in one that is up to 0.1 eV per atom above the lowest, with another gap and another ranking of the magnetic orders.", "r²SCAN puts the filled 5f levels of plutonium too high and the empty ones too low, so the real gap may be much wider than r²SCAN's.", "r²SCAN can choose the wrong magnetic order, or give one to a crystal that really has none."], "caution": "Some of these results are doubtful; see the notes after them.", "values": {"electron_mass_mₑ": 2.0, "electron_masses_by_direction_mₑ": {"in the ab plane": 1.6, "along c": 4.0}, "electron_density_of_states_mass_mₑ": 1.3, "effective_density_of_conduction_states_at_300_K_per_cm3": 3.7e+19, "conduction_bottom_at": "X", "distance_to_the_next_conduction_band_of_its_spin_eV": 0.29, "distance_to_the_conduction_bottom_of_the_other_spin_eV": 0.62, "hole_mass_mₑ": 4.8, "hole_masses_by_direction_mₑ": {"in the ab plane": 3.3, "along c": "over 50"}, "hole_density_of_states_mass_mₑ": 4.6, "effective_density_of_valence_states_at_300_K_per_cm3": 2.5e+20, "valence_top_at": "near k = (0.5, 0.44, 0.5)", "distance_to_the_next_valence_band_of_its_spin_eV": 0.58, "distance_to_the_valence_top_of_the_other_spin_eV": 1.06}, "structure": {"cell": {"a": 4.199, "c": 8.66}, "sites": [["Ba", "1a", 0, 0, 0], ["Ba", "1b", 0.5, 0.5, 0.2999], ["Pu", "1a", 0, 0, 0.5788], ["Hf", "1b", 0.5, 0.5, 0.767], ["N", "1a", 0, 0, 0.3356], ["N", "1b", 0.5, 0.5, 0.9954], ["N", "2c", 0.5, 0, 0.6931]], "relaxed_in": "r²SCAN", "starting_structure": "a calculated one from the Open Quantum Materials Database"}, "ground_state": {"method": "r²SCAN", "program": "dft", "energy_above_hull_meV_per_atom": 25, "magnetic_order": "ferromagnetic", "kind_of_order_is_decided_in_this_method": false}, "notes_on_the_results": {"notes": ["Holes, whose edge lies at a point near k = (0.5, 0.44, 0.5): 3.28 mₑ in the ab plane and 88 along c, with a harmonic mean of 4.84. Their density-of-states mass, that of one band with both spins which would hold as many carriers as all their valleys do, is 4.64 mₑ. At the edge's own wavevector, the next band of its spin lies 0.91 eV lower. Among the states within 0.1 eV of the edge, that vertical distance falls to about 0.58 eV. The other spin's edge lies about 1.06 eV lower.", "HSE06 puts the conduction bottom at Γ, so the electrons' masses may differ from these.", "HSE06 puts the valence top at M, so the holes' masses may differ from these.", "The gap of these bands, 0.26 eV, is well under HSE06's, 1.37, so their edges may be other states than the real ones, or have other shapes.", "The remaining notes are on the crystal's structure and ground state.", "The ground state's moments on plutonium are the spins alone, without the orbital moments that spin–orbit coupling brings. The real moments on plutonium, and their order, may be quite different, or they may vanish.", "The magnetic order is undecided, since an order that lay near or below parallel spins in rougher runs has no final run on this structure.", "The gap depends on the magnetic order: on the k-points of the final runs in r²SCAN, an order with opposed spins at +3.4 meV per Pu has a gap about 0.3 eV wider than the given order's.", "A distortion to a lower symmetry strains the crystal by up to 0.7% and shifts atoms by up to 0.04 Å, which is averaged out in the structure that is given."], "on_the_method": {"known_error": "We have no test on magnets or on bands as narrow as its holes', whose masses depend strongly on the functional, and whose real carriers often hop as small polarons."}}, "run_times": {"this_property": ["r²SCAN single point with band energies, 5 runs (8 atoms, 252 k-points, spin-polarised): from 42 s to 81 s (both of those: bands at 320 k-points) on 16 vCPUs, summing to 5.0 min.", "r²SCAN single point with band energies (8 atoms, 252 k-points, bands at 1 k-point, spin-polarised): 1.9 min on 4 vCPUs (Intel Xeon).", "BoltzTraP2, band interpolation and Boltzmann transport (8 atoms, 4 bands, 575 irreducible k-points): 5 s on 4 vCPUs (AMD EPYC).", "Together these used 88 vCPU-minutes."]}}